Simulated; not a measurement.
{"formula": "NbHS2", "space_group": "R3m", "property": "effective masses", "method": {"name": "r²SCAN+rVV10 without spin–orbit coupling or phonons, as the bare bands' conductivity masses, averaged over each edge's carriers at 300 K", "program": "The DFT code and BoltzTraP2 26.3.1", "known_error": "In our tests against HSE06 with spin–orbit coupling, r²SCAN's mean masses were 8% off for the electrons of 12 semiconductors and 13% off for the holes of nine, which were mostly too light."}, "notes": ["A carrier's mass is the harmonic mean over directions.", "The distance to the next band is the least at one k-point, among the states within 0.1 eV of the edge.", "Coordinates of k are in the reciprocal axes of the conventional cell.", "The remaining notes are on the crystal's structure and ground state.", "The gap in r²SCAN+rVV10 is typically 20 to 30% too narrow, by our tests."], "values": {"electron_mass_mₑ": 0.79, "electron_masses_by_direction_mₑ": {"in the ab plane": 0.79, "along c": 0.77}, "electron_density_of_states_mass_mₑ": 2.5, "effective_density_of_conduction_states_at_300_K_per_cm3": 9.9e+19, "conduction_bottom_at": "near k = (0.18, 0.18, 0)", "distance_to_the_next_conduction_band_eV": 0.63, "hole_mass_mₑ": 0.94, "hole_masses_by_direction_mₑ": {"in the ab plane": 0.76, "along c": 1.9}, "hole_density_of_states_mass_mₑ": 3.2, "effective_density_of_valence_states_at_300_K_per_cm3": 1.4e+20, "valence_top_at": "near k = (0.06, 0.02, 1.5)", "distance_to_the_next_valence_band_eV": 1.05}, "structure": {"cell": {"a": 3.329, "c": 18.925}, "sites": [["Nb", "3a", 0, 0, 0], ["H", "3a", 0, 0, 0.3331], ["S", "3a", 0, 0, 0.5803], ["S", "3a", 0, 0, 0.7529]], "relaxed_in": "r²SCAN+rVV10", "starting_structure": "a calculated one from the Alexandria database"}, "ground_state": {"method": "r²SCAN+rVV10", "program": "dft", "energy_above_hull_meV_per_atom": 0, "magnetic_order": "none"}, "run_times": {"this_property": ["r²SCAN+rVV10 single point with band energies, 6 runs (4 atoms, 196 k-points): from 4 s (bands at 132 k-points) to 8 s (bands at 320 k-points) on 4 vCPUs (AMD EPYC), summing to 33 s.", "BoltzTraP2, band interpolation and Boltzmann transport (4 atoms, 2 bands, 621 irreducible k-points): 11 s on 4 vCPUs (Intel Xeon).", "Together these used 2.9 vCPU-minutes."]}}